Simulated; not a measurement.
{"formula": "Cs2CaU2O7", "space_group": "I4/mmm", "property": "electric field gradients and quadrupole couplings", "method": {"name": "r²SCAN+U (U = 1 eV on uranium)", "program": "dft", "known_error": "In our tests on 74 crystals, none a known magnet or with a U, 83 quadrupole couplings lay typically 10% from the measured ones, but small ones can be far off, and in four salts with nearly degenerate d orbitals Fe's Mössbauer splittings were mostly 1.6 to 3 times too large."}, "notes": ["The gradients are for atoms at rest. Vzz is the tensor's principal value of largest size. A coupling is the size of eQVzz/h, for the isotope's tabulated quadrupole moment Q (Stone, IAEA, INDC(NDS)-0833, 2021). A site's number counts its element's sites in the structure's order.", "Spin–orbit coupling is left out, which can move the gradients at and beside U. In our tests it moved some heavy elements' by next to nothing, and Bi's in Bi₂Se₃ by over half.", "The gradients are those of the magnetic state, whose order, uneven filling of the orbitals or slight distortion can give a site a gradient or an asymmetry that the structure's symmetry forbids. Where it makes a site's atoms differ, the largest is given. An NQR line leaves out the hyperfine field of that order, which would split it.", "The remaining notes are on the crystal's structure and ground state.", "The ground state's moments on uranium are the spins alone, without the orbital moments that spin–orbit coupling brings. The real moments on uranium, and their order, may be quite different, or they may vanish.", "In our tests on UO₂, CeO₂ and CeF₃, the gap in r²SCAN+U was about 1 to 3 eV too narrow (against the measured gaps in Chen and Kaltsoyannis, J. Phys. Chem. C 126, 11426, 2022; Lukens et al., Chemical Science, 2023; and Itoh et al., Journal of Luminescence, 2009).", "With spin–orbit coupling a gap in r²SCAN+U is usually too narrow, so it needn't be nearer the real one than the gap without.", "r²SCAN+U can choose the wrong magnetic order, or give one to a crystal that really has none."], "caution": "The crystal's structure or ground state is in some doubt; see the notes after the results.", "structure": {"cell": {"a": 4.35, "c": 23.603}, "sites": [["Cs", "4e", 0, 0, 0.193], ["Ca", "2a", 0, 0, 0], ["U", "4e", 0, 0, 0.4109], ["O", "2b", 0, 0, 0.5], ["O", "4e", 0, 0, 0.326], ["O", "8g", 0, 0.5, 0.0757]], "relaxed_in": "r²SCAN+U (U = 1 eV on uranium)", "starting_structure": "a calculated one from the Alexandria database"}, "values": {"sites": {"Cs": {"Vzz_1e21_V_per_m2": 4.13, "asymmetry": 0.0, "isotope": "133Cs", "quadrupole_coupling_size_MHz": 0.342, "highest_NQR_line_MHz": 0.073}, "Ca": {"Vzz_1e21_V_per_m2": -0.095, "asymmetry": 0.0, "isotope": "43Ca", "quadrupole_coupling_size_MHz": 0.094, "highest_NQR_line_MHz": 0.02}, "U": {"Vzz_1e21_V_per_m2": null}, "O1": {"Vzz_1e21_V_per_m2": 2.35, "asymmetry": 0.0, "Vzz_axis": "along c (towards a neighbouring U)", "isotope": "17O", "quadrupole_coupling_size_MHz": 1.46, "highest_NQR_line_MHz": 0.437}, "O2": {"Vzz_1e21_V_per_m2": -0.14, "asymmetry": 0.0, "Vzz_axis": "along c (towards a neighbouring U)", "isotope": "17O", "quadrupole_coupling_size_MHz": 0.087, "highest_NQR_line_MHz": 0.026}, "O3": {"Vzz_1e21_V_per_m2": 1.43, "asymmetry": 0.11, "Vzz_axis": "at right angles to c", "isotope": "17O", "quadrupole_coupling_size_MHz": 0.883, "highest_NQR_line_MHz": 0.264}}}, "ground_state": {"method": "r²SCAN+U", "program": "dft", "energy_above_hull_meV_per_atom": 44, "magnetic_order": "antiferromagnetic"}, "notes_on_the_results": {"notes": ["In 10²¹ V/m², Vzz comes out as −6.42 (asymmetry 0.00) at U. That isn't given as a value, since the f shell may be partly filled, and this calculation can't be relied on for which of its orbitals are filled.", "By Löwdin's projections, O1's p orbital along the axis of Vzz holds 1.49 electrons, and the two across it 1.64 each on average; O2's p orbital along the axis of Vzz holds 1.55 electrons, and the two across it 1.61 each on average; O3's p orbital along the axis of Vzz holds 1.63 electrons, and the two across it 1.61 each on average. These counts move charge from anions to cations, so they compare only between sites with like neighbours, and to about 0.03 electron. In our tests an imbalance of under 0.2 electron followed the gradient poorly.", "The remaining notes are on the crystal's structure and ground state.", "The electrons with a U may settle in several states, and this is the lowest that a search found in this cell."]}, "run_times": {"this_property": ["r²SCAN+U single point with electric field gradients (24 atoms, 100 k-points, spin-polarised): 1.8 min on 16 vCPUs (Intel Xeon).", "r²SCAN+U single point (24 atoms, 100 k-points, spin-polarised): 97 s on 16 vCPUs (Intel Xeon).", "Together these used 54 vCPU-minutes."]}}